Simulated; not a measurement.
{"formula": "BaAsO2Cl", "space_group": "Cmcm", "property": "refractive index and optical absorption", "method": {"name": "r²SCAN by independent particles, moved to HSE06's gap, without excitons, local fields, phonons or spin–orbit coupling", "program": "dft", "known_error": "In our tests on 54 crystals with direct gaps over 1.2 eV, it missed the refractive index measured below the gap by 3% on average, while Abbe numbers were about a quarter too high, and absorption near the edge was often only half the measured."}, "notes": ["Coordinates of k are in the reciprocal axes of the conventional cell.", "The remaining notes are on the crystal's structure and ground state.", "The gap in r²SCAN is typically 20 to 30% too narrow, by our tests."], "values": {"refractive_index_at_long_wavelengths": 1.9, "electronic_permittivity": 3.6, "refractive_index_at_589_nm": 1.93, "refractive_index_at_589_nm_by_polarisation": {"along a": 1.94, "along b": 1.85, "along c": 2.01}, "birefringence_at_long_wavelengths": 0.15, "birefringence_at_589_nm": 0.16, "abbe_number": 35, "onset_of_direct_absorption_at_1_per_μm_eV": 4.5, "onset_above_band_gap_eV": 0.29, "onset_of_direct_absorption_at_10_per_μm_eV": 5.83, "direct_absorption_at_589_nm_per_μm": 0, "efficiency_of_an_ideal_solar_cell_0.5_μm_thick_by_direct_absorption_percent": 0.0}, "structure": {"cell": {"a": 5.749, "b": 13.293, "c": 5.241}, "sites": [["Ba", "4c", 0, 0.1303, 0.25], ["As", "4c", 0, 0.4434, 0.25], ["O", "8e", 0.2914, 0, 0], ["Cl", "4c", 0, 0.7453, 0.25]], "relaxed_in": "r²SCAN", "starting_structure": "a calculated one from the Open Quantum Materials Database"}, "ground_state": {"method": "r²SCAN", "program": "dft", "energy_above_hull_meV_per_atom": 79, "magnetic_order": "none"}, "notes_on_the_results": {"notes": ["Every transition is moved up by 0.79 eV, which makes the least direct gap 4.21 eV, as in HSE06. That is also its band gap, to within 0.02 eV.", "The transition across r²SCAN's least direct gap, at the zone-boundary point k = (0.5, 0.5, 0), is forbidden or nearly so: its Kane energy 2|p|²/m is under 0.01 eV. The first transition at that point whose mean Kane energy is 1 eV or more lies 2.33 eV higher.", "Some polarisation reaches 1 per μm at 4.44 eV, and at 4.75 eV all of them do, a spread of 0.30 eV. By axis, it is first reached at 4.75 eV along a, 4.44 eV along b and 4.55 eV along c.", "Up to 11 eV, the mean ε₂, smoothed by 0.1 eV, has peaks of 4.5 at 6.8 eV, 4.4 at 7.9 eV, 4.9 at 9.1 eV and 4.8 at 10.2 eV.", "The onsets share the error of HSE06's gap. In our tests on crystals other than halides to which it gave 4 to 6 eV, HSE06 missed 14 measured band gaps by 0.4 eV on average, nearly always too narrow, and 28 edges of absorption by as much, either way."]}, "run_times": {"this_property": ["HSE06 single point with band energies (10 atoms, 36 k-points, bands at 4 k-points): 7 s on 16 vCPUs (Intel Xeon).", "r²SCAN single point with independent-particle optics (10 atoms, 96 k-points, 48-point k-mesh for the optics, 93 bands, k·p interpolation between the k-points): 31 s on 4 vCPUs (Intel Xeon).", "r²SCAN single point with independent-particle optics (10 atoms, 96 k-points, 1 k-point for the optics, 29 empty bands): 10 s on 4 vCPUs (Intel Xeon).", "Together these used 4.6 vCPU-minutes."]}}